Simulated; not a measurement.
{"formula": "Cs2Rb3NpO6", "space_group": "C2/m", "property": "effective masses", "method": {"name": "r²SCAN without spin–orbit coupling or phonons, as the bare bands' conductivity masses, averaged over each edge's carriers at 300 K", "program": "The DFT code and BoltzTraP2 26.3.1"}, "notes": ["A carrier's mass is the harmonic mean over directions.", "The distance to the next band is the least at one k-point, among the states within 0.1 eV of the edge.", "A density-of-states mass gives the effective density of states at 300 K, and can lie under the conductivity mass where a band isn't parabolic.", "Values are capped at 50 mₑ. A heavier mass is only rough, and the interpolation's noise can make it far too light.", "In reality an actinide's 5f bands are much changed by spin–orbit coupling and by correlation, which are left out, so the figures for any edge that is made of them are only a rough guide.", "Coordinates of k are in the reciprocal axes of the conventional cell.", "The remaining notes are on the crystal's structure and ground state.", "Where empty 5f levels set the gap, that in r²SCAN can be far narrower than a hybrid functional's, and we haven't tested it against measurement.", "With spin–orbit coupling a gap in r²SCAN is usually too narrow, so it needn't be nearer the real one than the gap without."], "caution": "Some of these results are doubtful; see the notes after them.", "structure": {"cell": {"a": 7.081, "b": 12.206, "c": 6.617, "beta": 111.56}, "sites": [["Cs", "4g", 0, 0.1672, 0], ["Rb", "2c", 0, 0, 0.5], ["Rb", "4h", 0, 0.3399, 0.5], ["Np", "2b", 0, 0.5, 0], ["O", "4i", 0.3292, 0, 0.188], ["O", "8j", 0.1814, 0.3828, 0.1957]], "relaxed_in": "r²SCAN", "starting_structure": "a calculated one from the Alexandria database"}, "values": {"electron_mass_mₑ": "over 50", "electron_masses_by_direction_mₑ": {"at 3° from c": "over 50", "at 3° from the normal to the bc plane": "over 50", "along b": "over 50"}, "electron_density_of_states_mass_mₑ": 37, "effective_density_of_conduction_states_at_300_K_per_cm3": 5.6e+21, "conduction_bottom_at": "zone-boundary point k = (0, 1, 0.5)", "distance_to_the_next_conduction_band_eV": 0.9, "hole_mass_mₑ": 3.4, "hole_masses_by_direction_mₑ": {"along b": 2.6, "at 16° from the normal to the bc plane": 2.9, "at 16° from c": 6.2}, "hole_density_of_states_mass_mₑ": 6.1, "effective_density_of_valence_states_at_300_K_per_cm3": 3.7e+20, "valence_top_at": "zone-boundary point k = (0.5, 0.5, −0.5)", "distance_to_the_next_valence_band_eV": 0.0}, "ground_state": {"method": "r²SCAN", "program": "dft", "energy_above_hull_meV_per_atom": 13, "magnetic_order": "none"}, "notes_on_the_results": {"notes": ["The conduction band comes within 0.02 eV of its bottom at the zone-boundary point k = (0.5, 0.5, −0.5) too.", "Electrons, whose edge lies at the zone-boundary point k = (0, 1, 0.5): 540 mₑ at 3° from c, 960 at 3° from the normal to the bc plane and 1500 along b, with a harmonic mean of 850. Their band comes within 0.02 eV of that edge at the zone-boundary point k = (0.5, 0.5, −0.5), where the gap counts as direct. Their density-of-states mass, with all bands and valleys, is 36.7 mₑ. At the edge's own wavevector, the next band lies 0.96 eV higher. Among the states within 0.1 eV of the edge, that vertical distance falls to about 0.90 eV.", "The gap of these bands, 1.55 eV, is well under HSE06's with spin–orbit coupling, 2.90, so their edges may be other states than the real ones, or have other shapes."], "on_the_method": {"known_error": "We have no test on bands as narrow as its electrons' and holes', whose masses depend strongly on the functional, and whose real carriers often hop as small polarons."}}, "run_times": {"this_property": ["r²SCAN single point with band energies, 5 runs (12 atoms, 36 k-points): from 4 s (bands at 83 k-points) to 19 s (bands at 320 k-points) on 16 vCPUs, summing to 62 s.", "r²SCAN single point with band energies (12 atoms, 36 k-points, bands at 1 k-point): 12 s on 4 vCPUs (Intel Xeon).", "BoltzTraP2, band interpolation and Boltzmann transport (12 atoms, 7 bands, 407 irreducible k-points): 12 s on 4 vCPUs (AMD EPYC).", "Together these used 18 vCPU-minutes."]}}